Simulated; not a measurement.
{"material": "amorphous SiO₂/largely crystalline HfO₂ with an oxide layer of 75% Zr and 25% Sc", "family": "dipole layers between amorphous silica and largely crystalline hafnia", "design": {"dopant": "Zr", "codopant": "Sc", "share": 25}, "added_cations_1e14_per_cm2": {"Sc": 1.81, "Zr": 5.44}, "method": "Learned potentials made this structure. NEP89 quenched the two films, and PET-MAD relaxed them, and then, with every mass set to 25 u, melted the middle of the stack at 5000 K, held it at 3200 K for 4.5 ps, cooled it to 1400 K in 9 ps and then to 100 K, and relaxed it. r²SCAN at 500 eV (PAW, Γ point, dipole correction) then relaxed it for up to 12 steps, towards 0.12 eV/Å. Atoms tagged 0 stayed where the potentials put them, and those tagged 2 moved as one body. The undoped stacks' and crystalline oxides' values were calculated beforehand in the DFT code, with the same PAW files. A threshold shift is the vacuum step of a blank, which is the same stack with a layer of HfO₂, less this stack's.", "check_against_measurements": "This method missed its check: for six elements, differences between mean shifts were 0.32 V off, where 0.25 was allowed and predicting no change gives 0.44. That supports a large change's direction, and not its size. The other quantities are unchecked. Measured with Sc alone, in other stacks: −0.05 V for a whole film of its oxide, with fixed charge taken out (Adachi et al., ECS Transactions 11(4), 157, 2007). No measured shift was compared for Zr.", "limits": "There is no silicon channel, gate metal or fixed charge, and the layer was put at the interface by hand. The potentials have no explicit long-range electrostatics. PET-MAD's energies favour large dipoles more than r²SCAN's do, so it probably exaggerates differences between layers. The slab's free faces can set its gap. The melt's height is fixed by an assumed volume for each oxide, which the added thickness mostly repeats.", "note": "This is one small glass. Its step scatters from glass to glass by 0.6 to 1.2 V, depending on the layer, so only the mean of many is a prediction. A state's shares are as the DFT code divides it among the atoms, and another division would give other shares.", "zero_of_the_shifts": "The blank only adds HfO₂ to HfO₂, which should shift nothing, yet its vacuum step lies 0.26 ± 0.05 V from that of the stack with no layer, for an unknown cause. So the zero of these shifts is unsure by about that much, and those from the blank were mostly more negative than the measured ones. This layer's mean shift is negative from the blank and positive from the stack with no layer, so the calculation doesn't show which way it moves a threshold.", "threshold_shift_of_all_cells_V": {"mean": -0.095, "standard_error": 0.066, "cells": 127, "mean_from_the_stack_with_no_layer": 0.167}, "r2SCAN": {"vacuum_step_hafnia_less_silica_eV": -1.516, "slab_gap_eV": 4.227, "highest_filled_state_shares": {"Si": 0.0, "O": 0.95, "Hf": 0.04, "Sc": 0.0, "Zr": 0.0}, "lowest_empty_state_shares": {"Si": 0.0, "O": 0.39, "Hf": 0.18, "Sc": 0.12, "Zr": 0.3}, "threshold_shift_V": -0.1, "largest_force_left_eV_per_angstrom": 0.098, "dopants": {"Sc": {"effective_coordination_number": 4.78, "oxygen_bond_angstrom": 2.098, "share_of_its_oxygens_on_Si": 0.22, "share_of_its_oxygens_on_Hf": 0.56}, "Zr": {"effective_coordination_number": 4.9, "oxygen_bond_angstrom": 2.047, "share_of_its_oxygens_on_Si": 0.22, "share_of_its_oxygens_on_Hf": 0.52}}, "Si_O_Si_bridges": 45, "oxygens_on_one_Si": 6, "O_O_bonds": 0}, "structure_from_the_learned_potentials": {"cell_angstrom": [10.5, 10.5, 29.0], "elements": "Si O Si O O O O O O Si O O O O Si Si O Si O Si O O O O Si O Si Si O O Si O O Si Si Si O O O Si O Si O O O Si Si Si Si O O O O O O O O O O O Si Si O O Si O O Si O O O O Hf O O O O O O O O O O O Hf Hf Hf O Hf O O O O O Hf Hf O O Hf O Hf O O O Hf O O O O Hf Hf O O Hf O O O O Hf Hf O O Hf Hf O O Hf O O Hf O O O Hf Hf O O O Hf O Hf O Hf O O Sc Sc Zr O Zr O O Zr O O O O Zr O O O O Zr Zr O O O", "tags": "11101010110010101110000110000110000010011010110111100110111000100001110011112122211211121222111221212222121122212221211121121112211112211221222211111111111111111111111", "positions_angstrom": [[2.948, 8.265, 14.257], [10.295, 1.01, 10.342], [2.644, 8.925, 11.547], [9.895, 1.526, 6.177], [4.292, 4.58, 12.516], [2.95, 8.216, 5.455], [3.612, 8.681, 12.85], [3.954, 6.67, 8.88], [8.727, 2.206, 12.151], [9.934, 1.142, 11.964], [7.539, 0.433, 5.409], [5.524, 9.154, 5.38], [1.523, 7.733, 11.649], [8.316, 4.594, 7.821], [6.885, 8.916, 10.97], [4.426, 3.384, 8.703], [3.568, 2.041, 12.496], [7.241, 4.464, 8.996], [1.991, 2.282, 10.438], [0.412, 2.685, 6.72], [1.203, 8.597, 7.367], [1.874, 0.763, 8.345], [1.94, 2.366, 6.304], [7.456, 5.848, 9.816], [8.247, 6.134, 11.207], [10.326, 4.081, 6.155], [7.068, 9.426, 5.85], [8.041, 10.284, 8.45], [0.317, 2.795, 8.349], [5.778, 8.293, 9.938], [2.164, 1.536, 11.877], [9.375, 7.399, 7.401], [2.1, 6.208, 6.95], [9.219, 7.242, 5.783], [4.06, 9.236, 6.11], [2.875, 1.327, 7.155], [0.772, 1.803, 12.685], [3.12, 4.274, 8.375], [8.546, 5.795, 5.458], [7.608, 3.271, 11.697], [6.365, 9.74, 12.236], [1.636, 7.568, 6.177], [7.777, 7.65, 11.57], [5.764, 4.244, 8.35], [7.567, 3.286, 10.068], [4.637, 3.141, 11.888], [8.265, 1.59, 6.286], [4.398, 8.202, 9.117], [0.618, 6.942, 10.544], [4.564, 3.064, 10.276], [7.715, 9.96, 9.992], [0.289, 7.352, 5.25], [3.415, 0.221, 6.111], [9.888, 6.113, 11.184], [3.312, 8.884, 10.1], [9.588, 9.929, 8.114], [7.879, 4.839, 12.171], [6.178, 2.751, 12.285], [9.579, 10.226, 12.707], [7.849, 1.303, 7.865], [10.303, 8.498, 8.164], [2.657, 5.803, 8.424], [1.504, 6.009, 9.562], [7.112, 9.356, 7.482], [8.732, 4.411, 6.277], [4.313, 8.902, 7.661], [8.168, 8.371, 5.249], [0.937, 1.675, 9.357], [2.116, 10.425, 11.71], [10.452, 8.14, 9.703], [4.19, 2.051, 7.801], [7.878, 3.098, 5.784], [0.765, 10.003, 18.445], [5.054, 1.183, 17.889], [0.679, 6.028, 20.103], [7.708, 8.587, 19.799], [0.745, 4.343, 23.75], [2.445, 0.577, 18.03], [4.246, 4.344, 23.75], [0.746, 9.592, 23.751], [9.498, 1.934, 21.741], [10.018, 0.142, 15.585], [7.467, 1.498, 14.857], [7.746, 9.591, 23.75], [7.914, 10.059, 18.32], [4.247, 4.791, 18.428], [5.932, 7.597, 19.613], [4.247, 9.592, 23.75], [2.522, 7.575, 19.696], [5.997, 9.909, 21.931], [5.995, 1.936, 21.741], [9.497, 9.909, 21.93], [4.212, 8.624, 19.226], [4.251, 0.85, 20.191], [6.726, 7.406, 16.102], [2.496, 8.442, 23.321], [4.243, 7.152, 23.688], [5.058, 3.507, 15.132], [9.497, 3.192, 23.323], [7.508, 1.42, 17.358], [4.247, 5.777, 22.22], [7.748, 4.343, 23.751], [7.749, 7.15, 23.691], [4.248, 1.902, 23.697], [9.497, 7.425, 19.629], [2.496, 4.661, 21.932], [5.141, 0.267, 15.427], [0.752, 8.597, 19.942], [9.497, 4.656, 21.928], [5.997, 3.192, 23.324], [9.497, 8.441, 23.322], [7.706, 0.742, 19.984], [0.746, 7.15, 23.695], [4.248, 0.53, 22.225], [2.491, 7.188, 21.737], [4.328, 6.128, 20.074], [0.747, 1.901, 23.696], [2.485, 6.06, 18.403], [7.716, 4.86, 18.39], [9.455, 2.223, 19.614], [2.498, 1.939, 21.742], [6.311, 8.944, 17.569], [0.79, 4.722, 18.498], [2.496, 3.194, 23.325], [0.691, 3.229, 19.828], [9.749, 0.883, 18.085], [2.621, 2.009, 19.573], [5.998, 4.66, 21.932], [5.997, 7.185, 21.739], [5.889, 2.118, 19.555], [7.767, 6.046, 20.048], [2.558, 3.57, 18.148], [7.726, 3.314, 19.76], [7.748, 0.527, 22.223], [0.746, 5.779, 22.221], [7.73, 8.861, 15.064], [7.75, 5.686, 16.343], [7.747, 1.9, 23.693], [0.748, 0.529, 22.224], [9.507, 8.837, 18.034], [7.749, 5.776, 22.221], [9.5, 7.185, 21.739], [5.996, 8.442, 23.32], [2.498, 9.913, 21.933], [1.439, 8.815, 14.481], [6.611, 10.304, 14.096], [4.135, 9.942, 17.361], [5.849, 1.995, 16.144], [2.811, 6.606, 14.361], [9.119, 1.85, 16.071], [4.323, 3.349, 19.887], [5.779, 6.72, 14.578], [9.915, 9.09, 14.358], [0.992, 5.391, 16.448], [6.057, 6.33, 18.068], [5.977, 3.68, 17.912], [3.716, 8.524, 15.696], [4.497, 5.242, 14.407], [9.535, 3.52, 15.054], [9.762, 7.039, 14.633], [2.019, 8.455, 17.725], [9.468, 3.554, 17.812], [9.637, 5.388, 15.666], [2.421, 6.842, 16.467], [3.978, 5.589, 16.476], [9.55, 6.035, 18.133], [0.818, 0.741, 20.09]]}, "structure_after_r2SCAN": {"cell_angstrom": [10.5, 10.5, 29.0], "elements": "Si O Si O O O O O O Si O O O O Si Si O Si O Si O O O O Si O Si Si O O Si O O Si Si Si O O O Si O Si O O O Si Si Si Si O O O O O O O O O O O Si Si O O Si O O Si O O O O Hf O O O O O O O O O O O Hf Hf Hf O Hf O O O O O Hf Hf O O Hf O Hf O O O Hf O O O O Hf Hf O O Hf O O O O Hf Hf O O Hf Hf O O Hf O O Hf O O O Hf Hf O O O Hf O Hf O Hf O O Sc Sc Zr O Zr O O Zr O O O O Zr O O O O Zr Zr O O O", "tags": "11101010110010101110000110000110000010011010110111100110111000100001110011112122211211121222111221212222121122212221211121121112211112211221222211111111111111111111111", "positions_angstrom": [[2.962, 8.368, 14.147], [10.279, 1.038, 10.318], [2.625, 8.966, 11.484], [9.895, 1.526, 6.177], [4.281, 4.64, 12.407], [2.95, 8.216, 5.455], [3.645, 8.76, 12.748], [3.954, 6.67, 8.88], [8.721, 2.268, 12.128], [9.913, 1.197, 11.925], [7.539, 0.433, 5.409], [5.524, 9.154, 5.38], [1.528, 7.754, 11.62], [8.316, 4.594, 7.821], [6.874, 8.923, 10.946], [4.426, 3.384, 8.703], [3.534, 2.094, 12.5], [7.236, 4.482, 8.988], [1.977, 2.314, 10.426], [0.412, 2.685, 6.72], [1.203, 8.597, 7.367], [1.874, 0.763, 8.345], [1.94, 2.366, 6.304], [7.452, 5.871, 9.8], [8.236, 6.158, 11.192], [10.326, 4.081, 6.155], [7.068, 9.426, 5.85], [8.041, 10.284, 8.45], [0.317, 2.795, 8.349], [5.762, 8.29, 9.934], [2.145, 1.568, 11.863], [9.375, 7.399, 7.401], [2.1, 6.208, 6.95], [9.219, 7.242, 5.783], [4.06, 9.236, 6.11], [2.875, 1.327, 7.155], [0.751, 1.83, 12.665], [3.12, 4.274, 8.375], [8.546, 5.795, 5.458], [7.58, 3.31, 11.688], [6.335, 9.765, 12.185], [1.636, 7.568, 6.177], [7.77, 7.67, 11.561], [5.764, 4.244, 8.35], [7.549, 3.312, 10.065], [4.618, 3.164, 11.865], [8.265, 1.59, 6.286], [4.389, 8.203, 9.107], [0.616, 6.942, 10.536], [4.561, 3.025, 10.262], [7.716, 9.961, 9.986], [0.289, 7.352, 5.25], [3.415, 0.221, 6.111], [9.879, 6.115, 11.177], [3.281, 8.916, 10.038], [9.588, 9.929, 8.114], [7.841, 4.877, 12.166], [6.157, 2.774, 12.278], [9.514, 10.287, 12.645], [7.849, 1.303, 7.865], [10.303, 8.498, 8.164], [2.657, 5.803, 8.424], [1.5, 6.004, 9.56], [7.112, 9.356, 7.482], [8.732, 4.411, 6.277], [4.313, 8.902, 7.661], [8.168, 8.371, 5.249], [0.939, 1.683, 9.348], [2.084, 10.461, 11.662], [10.443, 8.137, 9.7], [4.19, 2.051, 7.801], [7.878, 3.098, 5.784], [0.764, 10.119, 18.255], [5.07, 1.305, 17.728], [0.681, 6.178, 19.913], [7.707, 8.727, 19.636], [0.752, 4.497, 23.565], [2.464, 0.652, 17.849], [4.254, 4.497, 23.565], [0.753, 9.746, 23.566], [9.505, 2.088, 21.556], [10.068, 0.216, 15.498], [7.5, 1.606, 14.751], [7.753, 9.745, 23.565], [7.906, 10.176, 18.157], [4.246, 4.898, 18.266], [5.933, 7.73, 19.425], [4.255, 9.746, 23.565], [2.502, 7.701, 19.505], [6.004, 10.063, 21.746], [6.002, 2.09, 21.556], [9.505, 10.062, 21.745], [4.194, 8.739, 19.012], [4.256, 0.974, 20.007], [6.785, 7.485, 15.968], [2.503, 8.595, 23.136], [4.25, 7.305, 23.503], [5.113, 3.633, 14.971], [9.504, 3.346, 23.138], [7.52, 1.557, 17.23], [4.254, 5.93, 22.035], [7.756, 4.496, 23.566], [7.756, 7.304, 23.506], [4.255, 2.056, 23.512], [9.496, 7.553, 19.445], [2.503, 4.815, 21.747], [5.169, 0.381, 15.295], [0.745, 8.744, 19.778], [9.505, 4.81, 21.743], [6.004, 3.345, 23.139], [9.505, 8.595, 23.137], [7.713, 0.878, 19.818], [0.754, 7.304, 23.51], [4.255, 0.684, 22.04], [2.498, 7.341, 21.552], [4.356, 6.265, 19.887], [0.755, 2.055, 23.511], [2.499, 6.148, 18.249], [7.719, 4.977, 18.222], [9.451, 2.352, 19.44], [2.506, 2.093, 21.557], [6.312, 9.055, 17.415], [0.794, 4.833, 18.338], [2.504, 3.347, 23.14], [0.684, 3.362, 19.669], [9.751, 1.0, 17.93], [2.627, 2.107, 19.387], [6.005, 4.813, 21.747], [6.005, 7.339, 21.554], [5.903, 2.25, 19.379], [7.771, 6.187, 19.866], [2.557, 3.665, 17.98], [7.734, 3.453, 19.595], [7.755, 0.68, 22.038], [0.753, 5.932, 22.036], [7.766, 8.99, 14.985], [7.751, 5.722, 16.154], [7.754, 2.054, 23.508], [0.755, 0.683, 22.039], [9.49, 8.953, 17.862], [7.756, 5.93, 22.036], [9.507, 7.338, 21.554], [6.004, 8.596, 23.136], [2.505, 10.067, 21.748], [1.45, 8.907, 14.348], [6.649, 10.41, 13.993], [4.185, 10.065, 17.181], [5.878, 2.126, 16.001], [2.833, 6.707, 14.232], [9.162, 1.939, 15.94], [4.328, 3.472, 19.718], [5.794, 6.87, 14.458], [9.922, 9.166, 14.271], [1.002, 5.459, 16.293], [6.099, 6.458, 17.879], [5.982, 3.799, 17.745], [3.71, 8.631, 15.585], [4.532, 5.363, 14.275], [9.617, 3.572, 14.898], [9.759, 7.126, 14.532], [1.932, 8.505, 17.554], [9.475, 3.672, 17.644], [9.651, 5.438, 15.505], [2.406, 6.918, 16.313], [3.984, 5.672, 16.32], [9.544, 6.158, 17.942], [0.836, 0.875, 19.897]]}, "run_times": ["melt and quench of 2 cells with the learned potential PET-MAD, 64 runs (167 atoms): 2,352 to 5,204 s each on 4 vCPUs (AMD EPYC, Intel Xeon).", "r²SCAN relaxation, 128 runs (167 atoms): 99 to 1,208 s each on 16 vCPUs (AMD EPYC, Intel Xeon).", "HSE06 single point, 4 runs (167 atoms): 460 to 646 s each on 16 vCPUs (AMD EPYC)."]}